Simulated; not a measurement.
{"formula": "Zn9Mn3(PO4)8", "space_group": "P-1", "property": "band gap and magnetic moments under pressure", "method": {"name": "r²SCAN+U (U = 1.7 eV on Mn), from cells of slightly less and more volume with the shape and atoms relaxed, at 0 K", "program": "dft", "known_error": "In our tests of r²SCAN on nine mostly stiff crystals without moments, the gap's dE/d ln V was on average 1.0 eV from the measured one and its dE/dP 7 meV per GPa, though a soft crystal's error per GPa can be many times that, and those tests say nothing of a magnet's slopes."}, "notes": ["The remaining notes are on the crystal's structure and ground state.", "In our tests on oxides of divalent Mn or Ni, the gap in r²SCAN with a U was mostly too narrow, by up to 1.8 eV.", "r²SCAN+U can choose the wrong magnetic order, or give one to a crystal that really has none."], "caution": "The crystal's structure or ground state is in some doubt; see the notes after the results.", "structure": {"cell": {"a": 5.054, "b": 11.42, "c": 11.435, "alpha": 97.07, "beta": 93.26, "gamma": 93.27}, "sites": [["Zn", "1a", 0, 0, 0], ["Zn", "2i", 0.0665, 0.2423, 0.8814], ["Zn", "2i", 0.0778, 0.7428, 0.3749], ["Zn", "2i", 0.4163, 0.1216, 0.2581], ["Zn", "2i", 0.422, 0.6237, 0.7565], ["Mn", "1e", 0.5, 0.5, 0], ["Mn", "1f", 0.5, 0, 0.5], ["Mn", "1g", 0, 0.5, 0.5], ["P", "2i", 0.0368, 0.0025, 0.7002], ["P", "2i", 0.0347, 0.5011, 0.1954], ["P", "2i", 0.4655, 0.3032, 0.4993], ["P", "2i", 0.4749, 0.8076, 0.9961], ["O", "2i", 0.0436, 0.1393, 0.7246], ["O", "2i", 0.0435, 0.6381, 0.219], ["O", "2i", 0.0632, 0.0519, 0.1909], ["O", "2i", 0.0685, 0.5518, 0.6955], ["O", "2i", 0.1621, 0.0431, 0.4029], ["O", "2i", 0.1602, 0.5452, 0.9085], ["O", "2i", 0.1828, 0.3286, 0.5338], ["O", "2i", 0.1958, 0.8364, 0.0338], ["O", "2i", 0.3179, 0.4667, 0.1704], ["O", "2i", 0.3184, 0.9688, 0.6719], ["O", "2i", 0.3237, 0.0894, 0.9619], ["O", "2i", 0.3389, 0.5928, 0.4553], ["O", "2i", 0.431, 0.8057, 0.4472], ["O", "2i", 0.4247, 0.3015, 0.9495], ["O", "2i", 0.4566, 0.2784, 0.3626], ["O", "2i", 0.4582, 0.78, 0.8597]], "relaxed_in": "r²SCAN+U (U = 1.7 eV on Mn)", "starting_structure": "a calculated one from the Materials Project"}, "values": {"gap_slope_with_pressure_meV_per_GPa": 16.4, "gap_slope_with_log_volume_eV": -1.19, "least_direct_gap_slope_with_log_volume_eV": null, "log_moment_slope_with_log_volume": 0.01, "hydrostatic_bulk_modulus_GPa": 72.3}, "ground_state": {"method": "r²SCAN+U", "program": "dft", "energy_above_hull_meV_per_atom": 1, "band_gap_eV": 3.26, "magnetic_order": "ferrimagnetic", "kind_of_order_is_decided_in_this_method": false}, "notes_on_the_results": {"notes": ["With 2% less and more volume (steps of 0.02 in ln V), and the shape and atoms relaxed, in the same magnetic order, the pressure changes by +1.47 and −1.42 GPa, which is a bulk modulus of 72.3 GPa. Each 1% of volume changes a by 0.09%, b by 0.44% and c by 0.44%, and the angles too.", "The r²SCAN+U gap changes by +27 meV when squeezed and by −20 meV when stretched, so dE/d ln V is −1.19 eV and dE/dP is 16.4 meV per GPa.", "The least direct gap is given no slope, since the cell folds the bands of a smaller one.", "The integral of the spin density's size, which is 0.29 μB per atom, changes by −0.02% when squeezed and by +0.02% when stretched, so d ln m/d ln V is 0.01. The net moment doesn't change.", "The remaining notes are on the crystal's structure and ground state.", "The magnetic order is undecided, since the lowest states are too close to rank with confidence."]}, "run_times": {"this_property": ["r²SCAN+U relaxation in a fixed cell, 11 runs (52 atoms, 72 k-points, spin-polarised): from 81 s (3 steps) to 11 min (5 steps) on 16 vCPUs, summing to 43 min.", "r²SCAN+U single point with band energies, 3 runs (52 atoms, 72 k-points, bands at 21 k-points, spin-polarised): 43 s to 2.2 min each on 16 vCPUs, summing to 3.6 min.", "Together these used 12 vCPU-hours."]}}